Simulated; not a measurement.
{"property": "capture of carriers at a defect's level", "host": "wurtzite GaN", "formula": "GaN", "space_group": "P6_3mc", "defect": "Mg on a site of Ga next to a vacancy of N", "symbol": "Mg_Ga–v_N", "level": "(+2/+1)", "series": ["Capture at the levels of Mg_Ga–v_N in wurtzite GaN", "Capture at the (+2/+1) level of Mg_Ga in wurtzite GaN, alone and with a neighbouring defect", "Capture at the (+2/+1) level of v_N in wurtzite GaN, alone and with a neighbouring defect"], "method": "Every value is calculated by DFT, and not measured, in our plane-wave PAW DFT code. Each is under its method's name: the screened hybrid HSE06; DD-r²SCAN, which is r²SCAN with a share of 1/ε∞ = 0.184 of unscreened exact exchange; the middle-range hybrid HISS; or plain r²SCAN, whose gap is too narrow. The cell has 156 sites, on r²SCAN's lattice, with one mean-value k-point and smooth cutoffs centred on 480 eV (HSE06 and HISS) and 510 eV (DD-r²SCAN and r²SCAN). Each charge's start came from a search of many sites, shapes and spins in r²SCAN and HSE06, on an earlier build. HSE06 relaxed those starts. To find two states that a downhill path joins, one charge's structure is then given the other charge and relaxed. Each method relaxed both states at those spins, and followed each along the line through the minima, with closed shells kept unpolarised. Lower electronic states were searched for at both minima's structures, and not at the other points. The points take a looser SCF tolerance than the default, which moved a test's energy by under 0.2 meV. Where the carrier leaves its orbital on the defect, the difference of the two curves is extended as a straight line. Levels have Kumagai and Oba's correction (Phys. Rev. B 89, 195205), and count from that method's own band edges. The ions beyond the cell are added, as a second vibration that a point charge displaces, to the relaxation energies, Huang–Rhys factors, light, barriers and cross-sections. Cross-sections follow Alkauskas, Yan and Van de Walle (Phys. Rev. B 90, 075202), on each method's anharmonic curves. All take HSE06's electron–phonon coupling with the bands within 26 meV of the edge, uncorrected for the cell's charge, and a point charge's Sommerfeld factor at HSE06's harmonic mean mass. That analysis is by our own code. There is no spin–orbit coupling, dispersion term, vibrational entropy or narrowing of the gap by vibrations.", "lab_check": {"result": "This kind missed most of the marks that were set before it was compared with measurements. Only its levels passed. The figures are HSE06's, mostly for Si, Ge and GaN, and no gate oxide or silicon nitride was checked.", "levels": "Passed in HSE06 and DD-r²SCAN, and missed in the other two. 55 of 57 were found, and missed by 0.13 eV on average (10% of the gap), and by up to 0.67. DD-r²SCAN's missed by 0.13, HISS's by 0.18 and r²SCAN's by 0.28. Differences within a host missed by 0.14 eV, which is 90% of their mean size, though those over 0.2 eV had the right sign in 93% of pairs. The only three in oxides (Ga₂O₃ and ZnO) were all about 0.4 eV too shallow (34 to 71% of their depth). HSE06's gaps of GaN and AlN are 8% too narrow, and the other hybrids' 5 to 16% too wide. Oxides' gaps may be further off.", "relaxation_energies": "Missed. 20 were too large by 0.17 eV on average (53% of the measured mean), as an offset and not a factor, and the other hybrids' were larger still. In GaN about 0.07 eV of that comes from how the measured ones are defined. Changes within a host were good to 28%, and those over 0.1 eV had the right sign in 96% of pairs. Ten phonon energies were 37% too low, largely as they leave out the ions beyond the cell.", "light": "Missed. All 16 energies were too low, by 0.45 eV on average (17%; DD-r²SCAN's missed by 12% and HISS's by 11%) and by up to 1.3 in ZnO, though changes over 0.2 eV within a host all had the right sign. Ten widths in GaN were within 11% on average, but their order was unreliable.", "cross_sections": "Missed badly. 30 of 44 got a value. The 16 that release under three times their relaxation energy were off by a median factor of 10, and by up to 10⁵. The other 14 were off by a median factor of about 6,000, and by up to 10¹⁰ or more, nearly all too low, as were all 7 at attractive centres.", "barriers": "Missed. The cross-sections' own had a value for only 11, which missed by 0.02 eV on average, or as much as their size. Of the 16 classical barriers on the curves, 8 were under 0.1 eV, and the rest were 0.12 to 2.3 eV. So a high barrier or a small cross-section here doesn't show that the real capture is slow."}, "known_error": "A random sample, of 69 levels of 25 defects, was repeated in HSE06 in a cell about twice as large, at one k-point. In gaps over 2 eV the levels moved by 0.3% of the gap on average, the relaxation energies by 1.5% of their mean and the barriers by 5% of theirs. In narrower gaps those were 1.3%, 7% and 27%, the last mostly in a few cases. Cross-sections typically moved under twofold, but at worst by over 10⁵ (in Ge). By the later, fuller set of those repeats, about one in nine distances between the minima, and one in seven Huang–Rhys factors, moved by 10% or more. Searching 26 crossings in all coordinates changed their barriers by about 20% of their mean, and lowered 5 by over 0.1 eV. In a small cell, VASP's HSE06 repeated 172 sums of the two relaxation energies to 0.3% of their mean in the wider gaps, and to 0.5% in the narrower. In one more it ended in another electronic state, and was 55% higher. A barrier that rests on an extended curve is rough. Searching 61 defects again, with three times the random moves, found a lower state at 7 of their 183 stable charges (4%).", "definitions": "Q is the mass-weighted distance along the straight line from the higher charge's minimum (x = 0) to the lower's (x = 1). A charge's relaxation energy is its energy at the other's structure above its own minimum. Its phonon energy is from the cell's curvature along Q about that minimum, and its Huang–Rhys factor counts the phonons in its relaxation. A barrier on the curves is the least classical energy at which the two states meet, with the carrier at its band's edge. Tunnelling or a crossing off the line can make a real activation energy far lower, and a repulsive centre's field adds to it. Marcus's is (released − λ)²/4λ, for the mean relaxation energy λ, where the two are within twofold. A capture is inverted if it releases more than the final charge's relaxation energy. Light's energies are vertical ones, between the level and that band's edge. They're given where they lie in the gap and both charges keep the carrier on the defect, and don't show that it glows. A width is at half height, for a Gaussian. It takes one vibration along the line for all those in the cell, and so is narrower than they would give wherever soft and stiff ones both take part. A cross-section is for direct capture by many phonons alone, into one final structure, and is the coefficient over √(3kT/m), with the density-of-states mass. It leaves out capture through excited or hydrogen-like states, other vibrations, Auger capture and light, so a real one can be far larger. The carrier is taken to be in its band, though many oxides trap holes by themselves. A host's atom between the sites, with an empty site beside it, has sometimes just swung aside by about 1 Å, with its bonds whole. A small v is a vacancy.", "notes_with_values_in_HSE06_unless_they_name_another_method": ["Some of these results are doubtful; see the notes after them."], "band_gap_eV": {"HSE06": 3.21, "DD-r²SCAN": 3.69, "HISS": 4.06, "r²SCAN": 2.36}, "level_above_valence_band_eV": {"HSE06": 0.83, "DD-r²SCAN": 1.03, "HISS": 1.27, "r²SCAN": 0.22}, "distance_between_the_minima_u½Å": {"HSE06": 3.78, "DD-r²SCAN": 3.73, "HISS": 3.68, "r²SCAN": 3.72}, "longest_move_of_an_atom_Å": {"HSE06": 0.25, "DD-r²SCAN": 0.24, "HISS": 0.23, "r²SCAN": 0.25}, "part_of_each_relaxation_energy_from_ions_beyond_the_cell_eV": 0.14, "states": [{"charge": 2, "net_spin_μB": 0, "structure_in_HSE06": "One Mg lies 0.30 Å from a 4-fold site of Ga, with 3 N at 1.96 to 1.98 Å. A 4-fold site of N is empty, 2.25 Å from the Mg.", "relaxation_energy_eV": {"HSE06": 0.86, "DD-r²SCAN": 0.89, "HISS": 0.96, "r²SCAN": 0.74}, "phonon_energy_meV": {"HSE06": 20, "DD-r²SCAN": 21, "HISS": 22, "r²SCAN": 20}, "Huang_Rhys_factor": {"HSE06": 37.0, "DD-r²SCAN": 37.0, "HISS": 38.0, "r²SCAN": 32.0}}, {"charge": 1, "net_spin_μB": 1, "structure_in_HSE06": "One Mg lies on a 4-fold site of Ga, with 3 N at 1.99 to 2.00 Å. A 4-fold site of N is empty, 2.06 Å from the Mg.", "relaxation_energy_eV": {"HSE06": 0.98, "DD-r²SCAN": 0.99, "HISS": 1.04, "r²SCAN": 0.91}, "phonon_energy_meV": {"HSE06": 23, "DD-r²SCAN": 24, "HISS": 24, "r²SCAN": 22}, "Huang_Rhys_factor": {"HSE06": 38.0, "DD-r²SCAN": 38.0, "HISS": 38.0, "r²SCAN": 36.0}}], "electron_capture": {"reaction": "Mg_Ga–v_N(+2) + e⁻ → Mg_Ga–v_N(+1)", "centre": "attractive", "energy_released_eV": {"HSE06": 2.38, "DD-r²SCAN": 2.66, "HISS": 2.79, "r²SCAN": 2.14}, "barrier_rests_on_an_extended_curve_in": "HSE06, HISS and r²SCAN", "Marcus's_barrier_eV": {"HSE06": 0.58, "DD-r²SCAN": 0.79, "HISS": 0.8, "r²SCAN": 0.52}, "emitted_light_eV": {"HSE06": 1.4, "DD-r²SCAN": 1.67, "HISS": 1.74, "r²SCAN": 1.23}, "its_width_at_0_K_eV": {"HSE06": 0.42, "DD-r²SCAN": 0.42, "HISS": 0.43, "r²SCAN": 0.41}, "absorbed_light_that_frees_the_carrier_eV": {"DD-r²SCAN": 3.55, "HISS": 3.74}, "doubts_on_the_cross_section": "An attractive centre often captures much faster through its hydrogen-like states.", "direct_multiphonon_cross_section_at_300_K_cm²": {"HSE06": 3.3e-18, "DD-r²SCAN": 2.8e-20, "HISS": 8.9e-21, "r²SCAN": 3.9e-17}, "its_range_among_the_hybrids_in_decades": 2.6, "in_HSE06": {"coupling_eV_per_u½Å": 0.069, "coupling_taken_at": "Mg_Ga–v_N(+1)", "Sommerfeld_factor_at_300_K": 15.0, "coefficient_at_300_K_cm³_per_s": 8.7e-11, "cross_section_cm²": {"150 K": 1.5e-19, "450 K": 3.8e-17}, "its_activation_energy_near_300_K_eV": 0.15}}, "hole_capture": {"reaction": "Mg_Ga–v_N(+1) + h⁺ → Mg_Ga–v_N(+2)", "centre": "repulsive", "energy_released_eV": {"HSE06": 0.83, "DD-r²SCAN": 1.03, "HISS": 1.27, "r²SCAN": 0.22}, "barrier_on_the_curves_eV": {"HSE06": 0.0, "DD-r²SCAN": 0.01, "HISS": 0.03}, "Marcus's_barrier_eV": {"HSE06": 0.0, "DD-r²SCAN": 0.0, "HISS": 0.02, "r²SCAN": 0.11}, "emitted_light_eV": {"DD-r²SCAN": 0.14, "HISS": 0.31}, "absorbed_light_that_frees_the_carrier_eV": {"HSE06": 1.81, "DD-r²SCAN": 2.02, "HISS": 2.31, "r²SCAN": 1.13}, "direct_multiphonon_cross_section_at_300_K_cm²": {"HSE06": 1.2e-17, "DD-r²SCAN": 1e-17, "HISS": 5.1e-18, "r²SCAN": 1.3e-19}, "its_range_among_the_hybrids_in_decades": 0.4, "in_HSE06": {"coupling_eV_per_u½Å": 0.0069, "coupling_taken_at": "Mg_Ga–v_N(+2)", "Sommerfeld_factor_at_300_K": 0.0056, "coefficient_at_300_K_cm³_per_s": 1.2e-10, "cross_section_cm²": {"150 K": 3.2e-18, "450 K": 2e-17}, "its_activation_energy_near_300_K_eV": 0.04}}, "agreement_between_methods": {"the_level_lies": {"in the gap's lower half": "HSE06, DD-r²SCAN, HISS and r²SCAN"}, "the_lower_barrier_on_the_curves_is": {"the hole's": "HSE06, DD-r²SCAN, HISS and r²SCAN"}, "the_electron's_capture_is": {"inverted": "HSE06, DD-r²SCAN, HISS and r²SCAN"}, "the_hole's_capture_is": {"not inverted": "HSE06 and r²SCAN", "inverted": "DD-r²SCAN and HISS"}, "range_of_λ_among_the_hybrids_as_percent_of_its_mean": 8}, "atoms_in_HSE06": {"orbital_that_takes_the_carrier": "By Löwdin's projections at x = 0.5 and one k-point, which can make like atoms differ, it has 19% on Ga1 (mostly p), 19% on Ga2 (mostly p) and 13% on Ga3 (mostly p), and 6% on the half of the atoms that is furthest from the defect.", "bonds_and_near_distances_that_change_most_Å_from_+2_to_+1": ["Ga2–Ga1 3.891 → 3.489", "Ga3–Ga1 3.946 → 3.549", "Ga2–Ga3 3.950 → 3.553", "Ga1–N8 1.861 → 1.898", "Ga2–N7 1.861 → 1.897", "Ga1–N6 1.869 → 1.903", "Ga2–N9 1.869 → 1.903", "Ga1–N4 1.864 → 1.896", "Ga2–N5 1.864 → 1.896"], "shortest_distances_between_a_vacancy's_neighbours_Å": ["Ga–Mg 3.78 → 3.44 (3.18 in the perfect crystal)", "Ga–Mg 3.79 → 3.44 (3.18 in the perfect crystal)", "Ga–Mg 3.82 → 3.48 (3.18 in the perfect crystal)", "Ga–Ga 3.89 → 3.49 (3.18 in the perfect crystal)", "Ga–Ga 3.95 → 3.55 (3.18 in the perfect crystal)", "Ga–Ga 3.95 → 3.55 (3.18 in the perfect crystal)"], "columns": "atom | place at x = 0, in Å from the defect's middle | move to x = 1, in Å | moments at x = 0 and 1, in μB | Bader charges likewise", "nearest_atoms": ["Mg1 | -0.92 0.53 0.36 | 0.15 -0.09 -0.06 | 0.00 0.10 | 1.66 1.65", "N1 | -2.34 -0.59 -0.40 | 0.01 0.01 0.01 | 0.00 0.01 | -1.83 -1.82", "N2 | -0.65 2.33 -0.40 | 0.00 -0.02 0.01 | 0.00 0.01 | -1.83 -1.82", "N3 | -0.66 0.38 2.31 | 0.00 0.00 -0.01 | 0.00 0.01 | -1.82 -1.82", "Ga1 | 0.91 -2.77 0.42 | 0.01 0.23 -0.08 | 0.00 0.17 | 1.57 1.35", "Ga2 | 2.86 0.59 0.42 | -0.19 -0.12 -0.08 | 0.00 0.17 | 1.57 1.35", "Ga3 | 0.91 -0.53 -2.82 | 0.01 -0.01 0.24 | 0.00 0.13 | 1.59 1.46", "N4 | 2.52 -3.29 -0.37 | 0.00 0.00 0.00 | 0.00 0.03 | -1.66 -1.67", "N5 | 4.11 -0.54 -0.36 | 0.00 0.00 0.00 | 0.00 0.03 | -1.66 -1.67", "N6 | 0.92 -2.38 2.25 | 0.00 0.01 -0.01 | 0.00 0.03 | -1.67 -1.67", "N7 | 2.51 2.24 -0.37 | 0.00 -0.02 0.00 | 0.00 0.03 | -1.66 -1.67", "N8 | -0.69 -3.29 -0.37 | 0.02 0.01 0.01 | 0.00 0.03 | -1.66 -1.67", "N9 | 2.53 0.39 2.25 | -0.01 -0.01 -0.01 | 0.00 0.03 | -1.66 -1.67"]}, "curves_in_HSE06": {"columns": "x | Q in u½Å | the cell's energy in eV above its own minimum, of Mg_Ga–v_N(+2) | of Mg_Ga–v_N(+1). Brackets mark a point that the curve leaves out, as one charge's electrons are changing their state there or before it, and a dash one that wasn't obtained.", "points": ["-1.93 | -7.30 | 2.612 | –", "-1.42 | -5.35 | 1.400 | (3.833)", "-0.92 | -3.48 | 0.596 | (2.775)", "-0.44 | -1.66 | 0.138 | 1.665", "0.00 | 0.00 | 0.000 | 0.839", "0.25 | 0.94 | 0.045 | 0.482", "0.50 | 1.89 | 0.180 | 0.219", "0.75 | 2.83 | 0.405 | 0.056", "1.00 | 3.78 | 0.717 | 0.000", "1.40 | 5.28 | 1.368 | 0.146", "1.80 | 6.81 | (2.065) | 0.599", "2.24 | 8.44 | – | 1.197", "3.46 | 13.06 | – | 4.845"]}, "host_crystal": {"primitive_cell_Å": ["3.1839 0.0000 0.0000", "-1.5920 2.7574 0.0000", "0.0000 0.0000 5.1846"], "supercell_matrix": [[3, -1, 1], [-2, -3, 2], [1, -2, -2]], "nearest_image_Å": 12.6, "means_over_directions_in_r²SCAN": {"optical_permittivity": 5.43, "static_permittivity": 9.95, "mean_longitudinal_optical_phonon_meV": 91}, "masses_of_one_band_and_valley_in_HSE06": {"electron": {"density_of_states": 0.2, "harmonic_mean": 0.2}, "hole": {"density_of_states": 1.4, "harmonic_mean": 0.51}}}, "notes_on_the_results": {"notes_with_values_in_HSE06_unless_they_name_another_method": ["Mg_Ga–v_N(+1) is never the lowest charge (a negative U), by at least 0.02 eV: +2 and 0 are equal at 0.81 eV from the valence band's edge."]}, "run_times": ["HSE06 relaxation and search for lower electronic states in our DFT code, 3 runs (155 atoms): 20 to 23 s each on one H100.", "HSE06 in our DFT code: both charges' relaxations, the points of both curves, and the searches for lower electronic states (155 atoms): 148 s on one H100.", "HSE06 relaxation of the perfect supercell, and band edges in the primitive cell, in our DFT code (156 atoms): 19 s on one H200.", "HSE06 electron–phonon couplings with the band edges in our DFT code (155 atoms): 111 s on one H100.", "DD-r²SCAN in our DFT code: both charges' relaxations, the points of both curves, and the searches for lower electronic states (155 atoms): 182 s on one H100.", "DD-r²SCAN relaxation of the perfect supercell, and band edges in the primitive cell, in our DFT code (156 atoms): 17 s on one H200.", "HISS in our DFT code: both charges' relaxations, the points of both curves, and the searches for lower electronic states (155 atoms): 189 s on one H100.", "HISS relaxation of the perfect supercell, and band edges in the primitive cell, in our DFT code (156 atoms): 28 s on one H200.", "r²SCAN in our DFT code: both charges' relaxations, the points of both curves, and the searches for lower electronic states (155 atoms): 714 s on 32 vCPUs (AMD EPYC 9755).", "r²SCAN relaxation of the perfect supercell, and band edges in the primitive cell, in our DFT code (156 atoms): 12 s on one H200."]}